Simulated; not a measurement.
{"formula": "ScZn2Ge", "space_group": "P4/mmm", "property": "plasma frequency and Fermi velocity", "method": {"name": "r²SCAN", "program": "The DFT code and BoltzTraP2 26.3.1", "known_error": "In our tests on 28 metals, its plasma frequencies missed the measured ones by 13% in the median and were mostly too high, most of all in the magnets Fe and FeSn, at 1.7 and 2.6 times the measured."}, "notes": ["BoltzTraP2 interpolated the bands from 292 irreducible k-points. The sums over the Fermi surface are at 300 K, without spin–orbit coupling. The plasma frequency is Drude's, unscreened. All electrons are taken to have one mean free path λ, which isn't calculated. Correlations that make electrons heavier are left out."], "values": {"plasma_frequency_eV": 6.08, "rms_fermi_velocity_1e5_m_per_s": 9.32, "resistivity_times_mean_free_path_1e-16_ohm_m2": 12.9, "lowest_plasma_frequency_eV": 5.56, "highest_plasma_frequency_eV": 6.32, "resistivity_times_mean_free_path_along_best_axis_1e-16_ohm_m2": 12.2, "resistivity_times_mean_free_path_along_worst_axis_1e-16_ohm_m2": 14.6}, "structure": {"cell": {"a": 3.941, "c": 4.203}, "sites": [["Sc", "1a", 0, 0, 0], ["Zn", "2e", 0, 0.5, 0.5], ["Ge", "1c", 0.5, 0.5, 0]], "relaxed_in": "r²SCAN", "starting_structure": "a calculated one from the Alexandria database"}, "ground_state": {"method": "r²SCAN", "program": "dft", "energy_above_hull_meV_per_atom": 37, "magnetic_order": "none"}, "notes_on_the_results": {"notes": ["The plasma frequency is 6.32 eV in the ab plane and 5.56 along c, with a root mean square of 6.08. On their own k-mesh, these sums have 0.27 states per eV and atom at the Fermi level.", "The resistivity times λ is 12.2 × 10⁻¹⁶ Ω m² in the ab plane and 14.6 along c, with a harmonic mean of 12.9."]}, "run_times": {"this_property": ["r²SCAN single point with band energies, 3 runs (4 atoms, 686 k-points): from 8 s (bands at 120 k-points) to 13 s (bands at 292 k-points) on 4 vCPUs, summing to 29 s.", "BoltzTraP2, band interpolation and Boltzmann transport, 2 runs (4 atoms): 8 s (4 bands, 292 irreducible k-points) and 9 s (3 bands, 120 irreducible k-points) on 4 vCPUs (AMD EPYC).", "Together these used 3.1 vCPU-minutes."]}}